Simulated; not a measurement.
{"step": "O–H → H on another O, sought towards the channel's middle, in a cell of charge +1", "site": "one of the stack's own O atoms", "place": "3.9 Å into the amorphous InGa₃Zn₂O₈ from interface 2, amorphous InGa₃Zn₂O₈ over amorphous Al₂O₃", "stack": "amorphous Al₂O₃ on amorphous InGa₃Zn₂O₈", "series": ["a proton's hop in amorphous InGa₃Zn₂O₈, towards the channel's middle, in a stack of amorphous Al₂O₃ on amorphous InGa₃Zn₂O₈, by its depth at interface 2, amorphous InGa₃Zn₂O₈ over amorphous Al₂O₃"], "model": "The clean cell has 270 atoms and is 11.0 × 11.0 Å in the plane. It repeats 14 Å of amorphous InGa₃Zn₂O₈ and 11 Å of amorphous Al₂O₃, with no vacuum. The periodic stack has 14 Å of amorphous InGa₃Zn₂O₈ and 11 Å of amorphous Al₂O₃, with two abrupt interfaces and no hydrogen. Both glasses were melted and quenched together, with walls to keep their cations from mixing, on the learned potential NEP89, and then annealed on the learned potential PET-MAD, while a restraint kept the layers from polarising along the normal. This one was chosen from 8 that r²SCAN relaxed, by their energies, gaps, built-in fields and odd coordinations. It was quenched as InGaZnO₄, and Ga then replaced half of the In, evenly in depth and on the sites with fewer neighbours. r²SCAN aged it by keeping whichever of 1022 local disturbances lowered it, and relaxed its atoms and its period at a fixed area. The glass rearranged on that replacement, with atoms moving by up to 2.2 Å, so a site may have other neighbours than in the InGaZnO₄ stack. It is one model of many possible local structures.", "method": "Plane-wave PAW DFT in our DFT code, with waves that fade out about a cutoff of 510 eV and end at 561, the one k-point (¼, ¼, ¼) and 0.01 eV of Gaussian smearing. A model of springs sketched routes for this step, with its possible partners and the sides from which they meet. A learned potential followed those, and proposed 3 routes. The meta-GGA r²SCAN took a single point at each one's top, and relaxed the ends of the lowest 2, with all atoms free in a fixed lattice. It ran a climbing-image nudged elastic band of five inner images on 1 of them. The screened hybrid HSE06 then relaxed that route's ends and band again. The values in the double range-separated hybrid HISS are single points on HSE06's structures. A charge's periodic images are removed by this study's own solution of Komsa and Pasquarello's model for layered dielectrics. A band edge is the bulk's in the same functional, lined up by the potential in its layer. Every functional's start, top and end were solved with a search for lower electronic states. This is one step at one site of one model, and another mechanism can be lower. The energies have no vibrations, tunnelling or temperature.", "known_errors": "Against 10 measured activation energies of H₂'s reaction with dangling bonds and of the H's loss, with zero-point terms, HSE06 was 0.35 eV off on average (16% of their size). That missed our marks, but beat predicting no change between like cases. The others' mean misses were: HISS 0.36 eV (17%), r²SCAN 0.39 eV (18%). At the Si and Ge of a channel, its barriers counted from H₂ in the gas were on average 0.33 eV too low (21%), and its energies to free an H atom 0.48 eV too high (18%). Some of the measured barriers count from H₂ dissolved in the oxide, which could move that first error by 0.1 eV (6%) either way. Those are all in Si, SiGe, SiC or SiO₂, and no other material's, passivant's or step's energy was checked. In 162 cases drawn at random, a wider search from another seed found a top over 0.1 eV lower in r²SCAN for 11, by up to 1.05 eV (65% of its barrier). In 124 cases, VASP's r²SCAN barrier on the same structures differed by 0.01 eV on average (0.9%).", "conventions": "The reaction energy is the end's less the start's. Each is this route's own local minimum, with the reactants or the products side by side, and their lowest form can lie well under it. Atoms keep their numbers in the clean stack, but for added ones and the site's own H, which follow those, and z runs across the layers. Each near atom is given in one periodic image, so a bond may cross the cell's edge. An IAO charge is an atom's charge in our DFT code's intrinsic atomic orbitals. This thin cell's gap is wider than the bulk's, so it can hold a carrier on atoms that it would leave in a thick layer.", "bonds_in_HSE06": {"broken": ["Ga6–O258", "Ga34–O135", "Zn41–O248", "Zn42–O195", "O87–H271"], "formed": ["Ga32–O135", "Zn41–O266", "O248–H271"]}, "barrier_eV": {"HSE06": 0.18, "HISS": 0.18, "r²SCAN": 0.18}, "reverse_barrier_eV": {"HSE06": 0.92, "HISS": 1.03, "r²SCAN": 0.85}, "reaction_energy_eV": {"HSE06": -0.73, "HISS": -0.85, "r²SCAN": -0.67}, "agreement_of_the_functionals": {"spread_of_the_barrier": "0.00 eV, or 0% of HSE06's barrier", "all_give_the_reaction_energy_one_sign": true}, "paths": {"HSE06": {"distance_along_it_angstrom": [0.0, 0.75, 1.51, 2.17, 3.01, 3.67, 4.43], "uncorrected_energy_eV": [0.0, 0.01, 0.18, -0.33, -0.56, -0.63, -0.75], "lengths_angstrom": {"Ga6–O258": [2.22, 2.48, 2.61, 2.64, 2.7, 2.95, 3.26], "Ga32–O135": [2.61, 2.2, 2.19, 2.18, 2.16, 2.16, 2.16], "Ga34–O135": [2.14, 2.59, 2.62, 2.64, 2.68, 2.71, 2.73], "Zn41–O248": [2.08, 2.11, 2.82, 2.81, 2.55, 2.6, 2.94], "Zn41–O266": [2.44, 2.53, 2.18, 2.14, 2.17, 2.12, 2.05], "Zn42–O195": [2.14, 2.27, 2.35, 2.46, 2.59, 2.64, 2.66], "O87–H271": [0.98, 0.98, 1.14, 1.87, 2.63, 3.1, 3.46], "O248–H271": [2.06, 1.97, 1.33, 0.98, 0.96, 0.96, 0.99]}}, "r²SCAN": {"distance_along_it_angstrom": [0.0, 0.83, 1.49, 2.29, 2.96, 3.65, 4.22], "uncorrected_energy_eV": [0.0, 0.19, -0.29, -0.5, -0.56, -0.6, -0.67], "lengths_angstrom": {"Ga6–O258": [2.19, 2.24, 2.25, 2.34, 2.68, 3.04, 3.25], "Ga32–O135": [2.62, 2.53, 2.49, 2.25, 2.17, 2.17, 2.16], "Ga34–O135": [2.14, 2.19, 2.24, 2.5, 2.65, 2.68, 2.72], "Zn41–O248": [2.09, 2.7, 2.68, 2.47, 2.45, 2.68, 2.96], "Zn41–O266": [2.42, 2.18, 2.14, 2.17, 2.16, 2.09, 2.05], "Zn42–O195": [2.14, 2.19, 2.29, 2.48, 2.62, 2.64, 2.7], "O87–H271": [0.98, 1.16, 1.91, 2.54, 2.95, 3.28, 3.47], "O248–H271": [2.07, 1.33, 0.98, 0.97, 0.97, 0.97, 1.0]}}}, "hydrogen's_vibrations_in_r²SCAN": {"moving_atoms_with_all_others_held": ["H271"], "harmonic_modes_per_cm": {"start": [885, 1141, 3282], "top": ["387i", 1365, 1490], "end": [824, 1183, 2835]}, "zero_point_energy_to_add_eV": {"barrier": {"H": -0.152, "D": -0.108}, "reverse_barrier": {"H": -0.123, "D": -0.087}, "reaction_energy": {"H": -0.029, "D": -0.02}}}, "rates": {"about": "Estimates as (kT/h) exp(−barrier/kT), with any zero-point term above, and with no entropy or tunnelling. They are for atoms that already lie as at that end, so the supply of a reactant isn't in them. A barrier under 0.15 eV has none, nor has a path with no top between its ends, or an end that is held or that lies over a dip. The isotope ratio is from the harmonic partition functions of the modes above. An error of 0.1 eV is a factor of 18 at 125 °C, and of 6 at 400 °C.", "reverse at 125 °C": {"log10_per_second": {"HSE06": 2.8, "HISS": 1.4, "r²SCAN": 3.7}, "spread_in_decades": 2.3, "rate_over_that_with_D_for_every_moving_H": 3.1}, "reverse at 400 °C": {"log10_per_second": {"HSE06": 7.2, "HISS": 6.4, "r²SCAN": 7.7}, "spread_in_decades": 1.3, "rate_over_that_with_D_for_every_moving_H": 2.1}}, "electrons_in_HSE06": {"gap of amorphous InGa₃Zn₂O₈, eV": 2.86, "start": {"iao_charges": {"H271": 0.35, "O87": -0.8, "O248": -1.08}}, "top": {"iao_charges": {"H271": 0.34, "O87": -0.86, "O248": -0.96}}, "end": {"iao_charges": {"H271": 0.36, "O87": -0.96, "O248": -0.89}}}, "ends_in_HSE06": {"start": [{"atom": "H271", "bonds_angstrom": {"O87": 0.98}}, {"atom": "O87", "bonds_angstrom": {"H271": 0.98, "Ga20": 1.929, "Zn42": 2.08, "Ga4": 2.226}, "bond_angles_degrees": [84.1, 87.7, 96.9, 99.6, 131.8, 138.3]}, {"atom": "O248", "bonds_angstrom": {"Ga1": 1.796, "Zn54": 1.953, "Zn41": 2.085}, "bond_angles_degrees": [100.2, 102.4, 138.6]}], "end": [{"atom": "H271", "bonds_angstrom": {"O248": 0.994}}, {"atom": "O87", "bonds_angstrom": {"Ga20": 1.838, "Zn42": 1.937, "Ga4": 1.965}, "bond_angles_degrees": [91.1, 117.7, 149.2]}, {"atom": "O248", "bonds_angstrom": {"H271": 0.994, "Ga1": 1.8, "Zn54": 2.003}, "bond_angles_degrees": [113.1, 117.0, 127.4]}]}, "near_atoms_in_HSE06_angstrom": {"start": {"H271": [-0.02, -0.11, -0.25], "O87": [-0.12, -0.18, -1.22], "O248": [0.19, -0.02, 1.79], "Zn54": [-1.5, -0.8, 1.21], "Zn42": [1.95, 0.0, -1.24], "Ga20": [-1.53, 1.11, -1.49], "O127": [-0.62, -2.4, 0.35], "O265": [-2.2, 0.9, 0.16], "O91": [1.85, 1.82, -0.53], "Ga4": [0.16, -2.38, -1.36], "Ga1": [-0.29, 1.63, 2.28], "O227": [1.95, -1.92, -0.89], "O63": [-0.78, 2.8, -1.86], "In23": [1.27, -3.27, 1.1], "O258": [2.45, -2.0, 2.23], "O72": [-2.03, 1.62, 2.96], "O76": [-2.22, 0.67, -3.13], "Zn41": [1.69, -0.4, 3.2], "Zn50": [3.66, -1.18, 0.94], "O198": [-0.47, -2.51, -3.05], "O132": [3.09, 0.89, 2.24], "O195": [3.94, 0.07, -0.46], "O81": [0.9, 2.29, 3.46], "O80": [0.32, 0.59, -4.25], "In26": [-1.23, -0.93, -4.33], "Ga34": [4.56, 0.16, -2.45], "Ga32": [2.16, 0.18, -4.48], "O266": [3.71, -0.83, 4.49], "Ga6": [4.28, -2.3, 3.47], "O135": [4.76, 0.04, -4.57]}, "top, those over 0.1 Å from the start": {"H271": [0.0, 0.0, 0.0], "O87": [-0.17, -0.16, -1.11], "O248": [0.08, 0.08, 1.33], "Zn54": [-1.67, -0.78, 1.04], "Zn42": [1.82, 0.03, -1.25], "O127": [-0.72, -2.44, 0.34], "O265": [-2.42, 0.91, 0.05], "Ga1": [-0.27, 1.62, 2.17], "O258": [2.26, -1.95, 2.23], "O72": [-2.0, 1.55, 2.89], "Zn41": [1.9, -0.46, 3.41], "Zn50": [3.58, -1.28, 1.02], "O195": [3.97, 0.04, -0.32], "Ga34": [4.52, 0.17, -2.15], "Ga32": [2.34, 0.2, -4.51], "Ga6": [4.42, -2.33, 3.63], "O135": [4.51, 0.06, -4.77]}, "end, those over 0.1 Å from the start": {"H271": [0.8, -0.57, 1.67], "O87": [-0.3, -0.39, -1.61], "O248": [0.02, 0.03, 1.53], "Zn54": [-1.66, -0.8, 0.81], "Zn42": [1.56, 0.02, -1.23], "Ga20": [-1.49, 1.01, -1.59], "O127": [-0.76, -2.46, 0.25], "O265": [-2.29, 0.93, 0.03], "O91": [1.8, 1.76, -0.44], "Ga4": [0.05, -2.31, -1.46], "In23": [1.18, -3.28, 0.96], "O258": [1.92, -1.68, 2.04], "O76": [-2.31, 0.69, -3.22], "Zn41": [2.05, -0.49, 3.6], "Zn50": [3.56, -1.31, 1.08], "O198": [-0.41, -2.64, -3.19], "O132": [3.11, 0.87, 2.44], "O195": [4.02, 0.04, -0.21], "Ga34": [4.46, 0.16, -2.05], "Ga32": [2.32, 0.21, -4.49], "O266": [3.76, -0.9, 4.64], "Ga6": [4.6, -2.33, 3.78], "O135": [4.45, 0.07, -4.79]}}, "run_times": ["r²SCAN relaxation in our DFT code (270 atoms): 85 s on 16 vCPUs (AMD EPYC).", "r²SCAN single point with a search for lower states in our DFT code, 4 runs (270 to 271 atoms): 137 to 210 s each on 16 vCPUs (AMD EPYC).", "sketches of the reaction's routes from a model of springs: 9 s on 2 vCPUs (AMD EPYC).", "searches for saddles and their ends with a learned potential, and not DFT (271 atoms): 44 s on one shared H100.", "r²SCAN single point in our DFT code, 3 runs (271 atoms): 45 to 54 s each on 16 vCPUs (AMD EPYC).", "r²SCAN relaxation of a reaction's end in our DFT code, 4 runs (271 atoms): 84 to 187 s each on 16 vCPUs (AMD EPYC).", "r²SCAN elastic band in our DFT code (271 atoms): 1,204 s on 16 vCPUs (AMD EPYC).", "HSE06 relaxation in our DFT code (270 atoms): 25 s on one H200.", "HSE06 single point with a search for lower states in our DFT code (270 atoms): 588 s on 32 vCPUs (AMD EPYC).", "HSE06 relaxation of a reaction's end in our DFT code, 2 runs (271 atoms): 20 to 23 s each on one H200.", "HSE06 elastic band in our DFT code (271 atoms): 95 s on one H100.", "HSE06 single point with a search for lower states in our DFT code, 2 runs (271 atoms): 35 to 102 s each on one H200.", "HSE06 single point with a search for lower states in our DFT code (271 atoms): 37 s on one H100.", "HISS single point with a search for lower states in our DFT code, 3 runs (271 atoms): 50 to 51 s each on one H200.", "HISS single point with a search for lower states in our DFT code (270 atoms): 559 s on 32 vCPUs (AMD EPYC).", "r²SCAN displacements of hydrogen in our DFT code, 3 runs (271 atoms): 217 to 240 s each on 16 vCPUs (AMD EPYC)."]}